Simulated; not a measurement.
{"formula": "Na2HgGeS4", "space_group": "I-4", "property": "refractive index and optical absorption", "method": {"name": "r²SCAN+rVV10 by independent particles, moved to HSE06's gap, without excitons, local fields, phonons or spin–orbit coupling", "program": "dft", "known_error": "In our tests on 54 crystals with direct gaps over 1.2 eV, it missed the refractive index measured below the gap by 3% on average, while Abbe numbers were about a quarter too high, and absorption near the edge was often only half the measured."}, "notes": ["If p, d or f levels of Hg form a band edge, spin–orbit coupling mixes them, which can shrink the spread between polarisations.", "The onsets share the error of HSE06's gap. In our tests on 150 semiconductors to which it gave 1 to 4 eV, HSE06 missed the measured gap by 0.3 eV on average, and was up to about 1 eV too narrow in ionic ones.", "The remaining notes are on the crystal's structure and ground state.", "The gap in r²SCAN+rVV10 is typically 20 to 30% too narrow, by our tests."], "structure": {"cell": {"a": 6.429, "c": 9.467}, "sites": [["Na", "2a", 0, 0, 0], ["Na", "2c", 0, 0.5, 0.25], ["Hg", "2b", 0, 0, 0.5], ["Ge", "2d", 0, 0.5, 0.75], ["S", "8g", 0.2008, 0.2819, 0.6304]], "relaxed_in": "r²SCAN+rVV10", "starting_structure": "a calculated one, made by putting other elements into a structure from the Materials Project or the Crystallography Open Database and relaxing it with the learned potential PET-OMat"}, "values": {"refractive_index_at_long_wavelengths": 2.19, "electronic_permittivity": 4.81, "refractive_index_at_589_nm": 2.32, "refractive_index_at_589_nm_by_polarisation": {"across c": 2.34, "along c": 2.28}, "birefringence_at_long_wavelengths": 0.067, "birefringence_at_589_nm": 0.055, "abbe_number": 12, "onset_of_direct_absorption_at_1_per_μm_eV": 3.03, "onset_above_band_gap_eV": 0.08, "onset_of_direct_absorption_at_10_per_μm_eV": 3.77, "direct_absorption_at_589_nm_per_μm": 0, "efficiency_of_an_ideal_solar_cell_0.5_μm_thick_by_direct_absorption_percent": 4.2}, "ground_state": {"method": "r²SCAN+rVV10", "program": "dft", "energy_above_hull_meV_per_atom": 31, "magnetic_order": "none"}, "notes_on_the_results": {"notes": ["Every transition is moved up by 0.62 eV, which makes the least direct gap 2.94 eV, as in HSE06. That is also its band gap.", "The transition across r²SCAN+rVV10's least direct gap, at Γ, is allowed: its Kane energy 2|p|²/m is 2.18 eV, as a mean over polarisations (0.00 across c and 6.5 along c).", "Some polarisation reaches 1 per μm at 2.96 eV, and at 3.30 eV all of them do, a spread of 0.35 eV. By axis, it is first reached at 3.30 eV across c and 2.96 eV along c.", "Up to 10 eV, the mean ε₂, smoothed by 0.1 eV, has peaks of 5.6 at 4.4 eV, 7.5 at 7.4 eV and 6.1 at 8.6 eV.", "Sunlight (AM1.5G) offers 2.2 mA/cm² above the band gap of 2.94 eV, of which a film 500 nm thick on a mirror, with no reflection at its front, absorbs 1.7. With only the radiative loss of a perfect absorber with that gap, a film's efficiency would be 4.2%.", "The remaining notes are on the crystal's structure and ground state.", "The crystal's relaxation began in space group C2 with 8 atoms in the primitive cell, and ended within 0.03 Å of the higher symmetry of space group I-4."]}, "run_times": {"this_property": ["HSE06 single point with band energies (8 atoms, 48 k-points, bands at 3 k-points): 15 s on 16 vCPUs (Intel Xeon).", "r²SCAN+rVV10 single point with independent-particle optics (8 atoms, 72 k-points, 36-point k-mesh for the optics, 75 bands, k·p interpolation between the k-points): 36 s on 4 vCPUs (Intel Xeon).", "r²SCAN+rVV10 single point with independent-particle optics (8 atoms, 72 k-points, 1 k-point for the optics, 15 empty bands): 30 s on 4 vCPUs (Intel Xeon).", "Together these used 8.4 vCPU-minutes."]}}